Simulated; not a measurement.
{"formula": "PbBi4Te7", "space_group": "P-3m1", "property": "Bader charges", "method": {"name": "r²SCAN+rVV10, with Bader's analysis of the density", "program": "our DFT code", "known_error": "In our tests on over 100 crystals, our DFT code's and VASP's mean charges of an element differed by 0.01 e in the median, and by about 0.3 e at most, in perchlorates, where our DFT code's match a calculation with all the electrons."}, "notes": ["Sites are numbered by element in the order of the structure's list, and are given only where an element's atoms differ by 0.05 e or more.", "A Bader charge is not an oxidation state: in a salt it's usually smaller, and in an alloy it also counts how the atoms share the space.", "Our own script averages the atoms' charges, and gives any maximum of the density on a bond between two like atoms of a non-metal or metalloid to those atoms.", "The values leave out spin–orbit coupling.", "The remaining notes are on the crystal's structure and ground state.", "The ground state's two gaps alone don't show whether spin–orbit coupling has inverted the bands.", "Without spin–orbit coupling, the gap in r²SCAN+rVV10 of a compound of Pb, Bi or Po can be far wider than the real one, as it is in PbTe and Bi₂Te₃.", "With spin–orbit coupling a gap in r²SCAN+rVV10 is usually too narrow, unless the bands are inverted, so it needn't be nearer the real one than the gap without."], "values": {"mean_charges_e": {"Pb": 0.74, "Bi": 0.78, "Te": -0.55}, "charges_of_unlike_sites_e": {"Te1": -0.67, "Te2": -0.44, "Te3": -0.44, "Te4": -0.71}, "mean_basin_volumes_Å3": {"Pb": 27.2, "Bi": 27.4, "Te": 40.2}}, "structure": {"cell": {"a": 4.423, "c": 24.685}, "sites": [["Pb", "1a", 0, 0, 0], ["Bi", "2d", "1/3", "2/3", 0.1616], ["Bi", "2d", "1/3", "2/3", 0.4179], ["Te", "1b", 0, 0, 0.5], ["Te", "2c", 0, 0, 0.2299], ["Te", "2d", "1/3", "2/3", 0.651], ["Te", "2d", "1/3", "2/3", 0.9207]], "relaxed_in": "r²SCAN+rVV10", "starting_structure": "a calculated one from the Materials Project"}, "ground_state": {"method": "r²SCAN+rVV10", "program": "our DFT code", "energy_above_hull_meV_per_atom": 1, "magnetic_order": "none"}, "run_times": {"this_property": ["Our DFT code, r²SCAN+rVV10 single point with Bader charges (12 atoms, 144 k-points): 62 s on 4 vCPUs (AMD EPYC)."]}}